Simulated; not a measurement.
{"formula": "MnNi2Ir", "space_group": "P4/mmm", "property": "relaxed structure and formation energy", "method": {"name": "r²SCAN", "program": "dft", "known_error": "On magnetic metals in our tests, it missed measured formation enthalpies by 0.08 eV per atom and volumes by 2% on average. Its competing phases and elements may have used any of our builds. Put on one zero, their energies agreed within 0.13 meV per atom in nine of ten, but about one magnetic run in fifty ended in another state."}, "notes": ["A learned potential took the relaxation's first steps, and DFT finished it. No distortion of lower symmetry was looked for, except any that an order of spins or orbitals brings, so the crystal may be unstable against one.", "The values with spin–orbit coupling rest on a further run, with no atom moved and the spins started along c. All the others leave it out.", "The hull is built from a list of measured and predicted phases of these elements, in the same method. Most of those were relaxed by a learned potential and then loosely by DFT, which in a few left the potential's cell as it was.", "In our tests the cohesive energies of 22 transition metals missed by 0.4 eV per atom on average, and a compound carries its elements' errors in proportion.", "The states at the Fermi level are averaged over about 0.1 eV.", "The formation energy is relative to antiferromagnetic δ-Mn (lower in r²SCAN than its usual form), ferromagnetic fcc Ni and fcc Ir.", "Our list of phases has no other structure of this formula, so none was compared.", "r²SCAN can give a metal moments that are too large, or that the real one lacks, and can choose the wrong order."], "caution": "Some of these results are doubtful; see the notes after them.", "structure": {"cell": {"a": 3.638, "c": 3.667}, "sites": [["Mn", "1a", 0, 0, 0], ["Ni", "2e", 0, 0.5, 0.5], ["Ir", "1c", 0.5, 0.5, 0]], "relaxed_in": "r²SCAN", "before_relaxation": {"source": "a calculated one from the Alexandria database", "space_group": "P4/mmm", "cell": {"a": 3.646, "c": 3.681}, "sites": [["Mn", "1a", 0, 0, 0], ["Ni", "2e", 0, 0.5, 0.5], ["Ir", "1c", 0.5, 0.5, 0]]}}, "values": {"formation_energy_eV_per_atom": -0.171, "energy_above_hull_meV_per_atom": 65, "cohesive_energy_eV_per_atom": 5.09, "band_gap_eV": 0.0, "states_at_fermi_level_per_eV_per_atom": 0.92, "unenhanced_sommerfeld_coefficient_mJ_per_K2_per_mol_of_atoms": 2.16, "density_g_per_cm3": 12.47, "volume_Å3_per_atom": 12.13, "magnetic_order": "ferromagnetic", "kind_of_order_is_decided_in_this_method": false, "net_moment_μB_per_formula_unit": 4.7, "formation_energy_with_spin_orbit_eV_per_atom": -0.175, "band_gap_with_spin_orbit_eV": 0.0, "states_at_fermi_level_with_spin_orbit_per_eV_per_atom": 0.98, "dimensions_of_bonding": 3, "is_polar": false, "nearest_neighbours_Å": {"Mn–Ir": 2.57, "Ni–Ni": 2.57}, "neighbours": {"Mn": "4 Ir at 2.57 Å and 8 Ni at 2.58 Å [cuboctahedron]", "Ni": "4 Ni at 2.57 Å, 4 Mn at 2.58 Å and 4 Ir at 2.58 Å [cuboctahedron]", "Ir": "4 Mn at 2.57 Å and 8 Ni at 2.58 Å [cuboctahedron]"}, "shortest_distances_of_other_pairs_Å": {"Mn–Mn": 3.64, "Ir–Ir": 3.64}, "lowest_mixture_of_other_formulas": [{"formula": "MnIr", "space_group": "P4/mmm", "share_of_atoms": 0.5, "formation_energy_eV_per_atom": -0.471, "structure_is_by_analogy": true}, {"formula": "Ni", "share_of_atoms": 0.5}], "energy_above_that_mixture_meV_per_atom": 65}, "notes_on_the_results": {"notes": ["The magnetic order is undecided, since the lowest states are too close to rank with confidence."]}, "run_times": {"relaxation_and_ground_state": ["The learned potential PET-OMat, first guess at the structure, which DFT may not use (4 atoms): 7 s on 4 vCPUs (AMD EPYC).", "r²SCAN single point, 11 runs (spin-polarised): from 10 s (4 atoms, 200 k-points) to 83 s (16 atoms, 256 k-points, light settings) on 4 vCPUs (Intel Xeon), summing to 5.7 min.", "r²SCAN single point, 2 runs (spin-polarised): 30 s (8 atoms, 2,352 k-points) and 39 s (16 atoms, 1,176 k-points) on 16 vCPUs (Intel Xeon).", "r²SCAN relaxation (4 atoms, 700 k-points, spin-polarised, 5 steps): 33 s on 4 vCPUs (Intel Xeon).", "r²SCAN relaxation, 5 runs (spin-polarised): from 15 s (8 atoms, 350 k-points, 4 steps) to 42 s (4 atoms, 4,312 k-points, 5 steps) on 16 vCPUs (Intel Xeon), summing to 2.5 min.", "r²SCAN single point with band energies (4 atoms, 4,704 k-points, bands at 382 k-points, spin-polarised): 17 s on 16 vCPUs (Intel Xeon).", "r²SCAN single point with density of states (4 atoms, 2,662 k-points, spin-polarised): 55 s on 4 vCPUs (Intel Xeon).", "r²SCAN+SOC single point with density of states (4 atoms, 2,662 k-points): 26 s on 16 vCPUs (Intel Xeon).", "Together these used 1.7 vCPU-hours."]}}